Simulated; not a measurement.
{"formula": "LiCoO2", "space_group": "R-3m", "property": "relaxed structure and ground state", "method": {"name": "r²SCAN", "program": "VASP 6.6.1", "in_general": "The crystal is relaxed with density functional theory in VASP, a plane-wave PAW code, using r²SCAN, a meta-GGA functional, with spin. DFT starts from a learned potential's guess (PET-MAD or PET-OMat) where that lies near the starting structure, and from the starting structure too where the guess goes far. A few collinear magnetic orders are tried wherever a moment survives, and the relaxation keeps the starting symmetry unless such an order lowers it. All this is at 0 K, for perfectly ordered crystals, without zero-point energy, spin–orbit coupling, a Hubbard U or long-range dispersion forces. VASP gives the energies, forces and stresses, and our own optimiser moves the atoms and the cell, with the stress corrected for the finite cutoff."}, "values": {"volume_Å3_per_atom": 7.95, "density_g_per_cm3": 5.11, "formation_energy_eV_per_atom": -1.753, "cohesive_energy_eV_per_atom": 4.73, "band_gap_eV": 1.89, "least_direct_gap_eV": 1.94, "magnetic_order": "none"}, "structure": {"cell": {"a": 2.81, "c": 13.944}, "sites": [["Li", "3a", 0, 0, 0], ["Co", "3b", 0, 0, 0.5], ["O", "6c", 0, 0, 0.2397]], "relaxed_in": "r²SCAN", "starting_structure": "a measured one from the Crystallography Open Database", "before_relaxation": {"space_group": "R-3m", "cell": {"a": 2.815, "c": 14.052}, "sites": [["Li", "3a", 0, 0, 0], ["Co", "3b", 0, 0, 0.5], ["O", "6c", 0, 0, 0.2397]]}}, "measured": ["Measured at 298 K: a = 2.815 Å and c = 14.052 Å (Lin et al., Crystal Growth & Design, 2012; COD 4505482). The relaxed volume is 1.1% smaller. In the measured cell, the relaxed fractional coordinates put every atom within 0.01 Å of its measured place."], "notes_on_the_results": {"notes": ["Relaxed LiCoO₂: space group R-3m, 4 atoms in the primitive cell, 7.95 Å³ per atom, 5.11 g/cm³", "Neighbours: Li has 6 O at 2.08 Å [LiO₆ octahedron, angles 85 to 95°]. Co has 6 O at 1.92 Å [CoO₆ octahedron, angles 86 to 94°]. O has 3 Co at 1.92 Å and 3 Li at 2.08 Å. The shortest Li–Li distance is 2.81 Å, Co–Co 2.81 Å and Li–Co 2.83 Å.", "Formation energy: −1.753 eV per atom, from bcc Li (space group Im-3m), ferromagnetic fcc Co (space group Fm-3m, lower in r²SCAN than its usual form) and O₂ molecules.", "Magnetism: no moments.", "This is the lowest state found from 13 collinear starts. On one structure close to the final one, rougher runs with fewer k-points give the states these energies in meV per Co, by the share of Co–Co pairs that are opposed: all at 4.92 Å (2.9 μB on Co), −8.1; parallel (2.9 μB on Co), 0. With each relaxed and with the full k-points, this state lies 877 meV per Co below parallel spins.", "Band gap (r²SCAN): 1.89 eV, indirect, from a point near k = (0.18, 0.01, 1.33) to a point near k = (0.27, 0, 1.13). At their nearest, the two edges' k-points lie 0.23 Å⁻¹ apart. The least direct gap is 1.94 eV, at a point near k = (0.24, 0, 1.14). Here k is in the reciprocal axes of the conventional cell."]}, "run_times": {"this_calculation": ["VASP, r²SCAN single point, 16 runs: from 25 s (4 atoms, 400 k-points, light settings) to 55 min (16 atoms, 128 k-points, spin-polarised, light settings) on 4 vCPUs (AMD EPYC), summing to 2.3 h.", "VASP, r²SCAN single point, 4 runs (spin-polarised): from 3.9 min (8 atoms, 784 k-points) to 14 min (16 atoms, 400 k-points, light settings) on 16 vCPUs, summing to 30 min.", "The learned potential PET-OMat, finite-difference Hessian to precondition DFT's relaxation, 7 runs: from 8 s to 12 s (both of those: 4 atoms) on 4 vCPUs (AMD EPYC), summing to 62 s.", "VASP, r²SCAN relaxation, 6 runs (spin-polarised): from 3.4 min (4 atoms, 784 k-points, 3 steps) to 18 min (8 atoms, 432 k-points, 3 steps) on 16 vCPUs, summing to 54 min.", "VASP, r²SCAN relaxation (4 atoms, 578 k-points, 5 steps): 2.1 min on 4 vCPUs (AMD EPYC).", "VASP, r²SCAN single point with band energies (4 atoms, 256 k-points, bands at 207 k-points): 50 s on 4 vCPUs (AMD EPYC).", "Together these used 32 vCPU-hours."]}}